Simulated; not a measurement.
{"formula": "PdTi2Se4", "space_group": "C2/m", "property": "band gap", "method": {"name": "HSE06, without phonons or spin–orbit coupling", "program": "dft", "known_error": "In our tests HSE06 closed several narrow gaps, of up to 0.3 eV, and an optical one of 0.75 eV. A zero can also be false where the real crystal has a lower symmetry."}, "notes": ["The calculation keeps the crystal's symmetry, so it could miss a gap that needs orbitals or charges to order, or atoms to pair."], "structure": {"cell": {"a": 13.865, "b": 3.617, "c": 6.252, "beta": 116.5}, "sites": [["Pd", "2a", 0, 0, 0], ["Ti", "4i", 0.2502, 0, 0.2604], ["Se", "4i", 0.1261, 0, 0.4643], ["Se", "4i", 0.3691, 0, 0.039]], "relaxed_in": "r²SCAN", "starting_structure": "a calculated one from the Alexandria database"}, "values": {"band_gap_eV": 0.0}, "ground_state": {"method": "r²SCAN", "program": "dft", "energy_above_hull_meV_per_atom": 28, "band_gap_eV": 0.0, "magnetic_order": "none"}, "run_times": {"this_property": ["HSE06 single point with band energies (7 atoms, 135 k-points, bands at 13 k-points): 28 s on 16 vCPUs (AMD EPYC).", "HSE06 single point (7 atoms, 135 k-points): 20 s on 16 vCPUs (AMD EPYC).", "Together these used 13 vCPU-minutes."]}}